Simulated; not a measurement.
{"formula": "Ba(BF4)F", "space_group": "Pmn2_1", "property": "Seebeck coefficient against doping and temperature", "of": {"carriers": "holes"}, "method": {"name": "Boltzmann equation at a constant relaxation time, on r²SCAN's bands with spin–orbit coupling", "program": "Our DFT code and BoltzTraP2 26.3.1", "known_error": "In our only tests with gaps over 1 eV in r²SCAN, on three oxides and TiCoSb, whose gaps reach 2.2 eV, it fell short of all 14 measured coefficients, typically by a third. Our checks add no k-points between the lines that a note describes, so a value can occasionally be off by several times what they show, above all where many bands cross near an edge, as in a supercell."}, "notes": ["Each mass is that of one parabolic band with as many holes and the same conductivity or Seebeck coefficient.", "While one sign of carrier conducts, the coefficient depends on how the relaxation time changes with energy, and not on its length. The second set of values has scattering in proportion to the density of states, which in doped crystals missed measurements by more, nearly always falling short, and sometimes had the wrong sign.", "Doping only moves the Fermi level in the static crystal's bands, which is crude at 10²¹ per cm³. Phonon drag and polarons are left out, and whether the crystal can be so doped or so heated isn't calculated.", "The remaining notes are on the crystal's structure and ground state.", "The gap of a halide in r²SCAN is typically 25 to 35% too narrow, by our tests."], "caution": "Some of these results are doubtful; see the notes after them.", "values": {"net_doping_per_cm3": [1e+18, 1e+19, 1e+20, 1e+21], "seebeck_coefficient_microvolt_per_K": {"300 K": [845, 647, 448, 247], "600 K": [866, 668, 469, 268], "900 K": [886, 688, 489, 290]}, "seebeck_coefficient_with_scattering_by_density_of_states_microvolt_per_K": {"300 K": [842, 644, 445, 244], "600 K": [878, 679, 481, 281], "900 K": [902, 704, 505, 306]}, "seebeck_coefficient_by_axis_microvolt_per_K": {"a": {"300 K": [843, 645, 446, 244], "600 K": [866, 668, 469, 269], "900 K": [894, 695, 497, 298]}, "b": {"300 K": [820, 622, 424, 228], "600 K": [883, 684, 486, 288], "900 K": [940, 741, 543, 346]}, "c": {"300 K": [848, 649, 451, 250], "600 K": [865, 667, 468, 267], "900 K": [878, 680, 481, 281]}}, "conductivity_over_relaxation_time_1e18_per_ohm_m_s": {"300 K": [0.0014, 0.014, 0.14, 1.3], "600 K": [0.00095, 0.0095, 0.095, 0.92], "900 K": [0.00071, 0.0071, 0.071, 0.69]}, "conductivity_over_relaxation_time_by_axis_1e18_per_ohm_m_s": {"a": {"300 K": [0.0018, 0.018, 0.17, 1.7], "600 K": [0.0012, 0.012, 0.12, 1.2], "900 K": [0.00092, 0.0092, 0.091, 0.89]}, "b": {"300 K": [8.4e-05, 0.00083, 0.0083, 0.077], "600 K": [5.6e-05, 0.00056, 0.0056, 0.054], "900 K": [4.9e-05, 0.00049, 0.0049, 0.048]}, "c": {"300 K": [0.0022, 0.022, 0.22, 2.2], "600 K": [0.0016, 0.016, 0.16, 1.5], "900 K": [0.0012, 0.012, 0.12, 1.1]}}, "fermi_level_below_the_valence_band_top_eV": {"300 K": [-0.21, -0.15, -0.09, -0.03], "600 K": [-0.45, -0.33, -0.21, -0.09], "900 K": [-0.71, -0.53, -0.35, -0.17]}, "conductivity_mass_in_electron_masses": {"300 K": [21, 21, 21, 21], "600 K": [30, 30, 30, 31], "900 K": [40, 40, 40, 41]}, "seebeck_mass_in_electron_masses": {"300 K": [15, 15, 15, 14], "600 K": [8.9, 8.9, 8.9, 8.5], "900 K": [7.0, 7.0, 7.0, 6.7]}, "highest_power_factor_over_relaxation_time_1e10_W_per_m_K2_s": {"300 K": 8.1, "600 K": 6.6, "900 K": 5.8}, "doping_at_that_power_factor_per_cm3": {"300 K": 1e+21, "600 K": 1e+21, "900 K": 1e+21}, "seebeck_coefficient_at_that_power_factor_microvolt_per_K": {"300 K": 247, "600 K": 268, "900 K": 290}, "gap_of_these_bands_eV": 8.69}, "structure": {"cell": {"a": 4.984, "b": 8.501, "c": 4.483}, "sites": [["Ba", "2a", 0, 0.1609, 0], ["B", "2a", 0, 0.6393, 0.095], ["F", "2a", 0, 0.4857, -0.0013], ["F", "2a", 0, 0.6511, 0.4054], ["F", "2a", 0, 0.9826, 0.4974], ["F", "4b", 0.2286, 0.7204, 0.9887]], "relaxed_in": "r²SCAN", "starting_structure": "a calculated one, made by putting other elements into a structure from the Materials Project or the Crystallography Open Database and relaxing it with the learned potential PET-OMat"}, "ground_state": {"method": "r²SCAN", "program": "our DFT code", "energy_above_hull_meV_per_atom": 0, "magnetic_order": "none"}, "notes_on_the_results": {"notes": ["The holes are so heavy that they may hop rather than move in bands, which the calculation assumes.", "The bands have a gap of 8.69 eV, against a gap of 8.70 eV without spin–orbit coupling.", "Within 0.3 eV of their top, the valence bands have maxima at the zone-boundary point k = (0.5, 0, 0.5) (one valley, shared by 2 bands), at Γ (one valley, in one spin–orbit branch, 0.05 eV lower), at a point near k = (0, 0, 0.24) (2 valleys, 0.19 eV lower), at the zone-boundary point k = (0, 0.5, 0) (one valley, 0.28 eV lower) and further off at other points. Here k is in the reciprocal axes of the conventional cell. Valleys with a barrier of under 15 meV between them count as one. Where the coupling parts the spins, a valley that is named for a point may lie beside it. Where two bands cross, the interpolation can make the crossing look like a valley.", "The sums count the calculated bands' states within 1.2 eV of the band edges, with BoltzTraP2's limit on the Fermi function's argument (fd._FD_XMAX) set to 60. For the second set, our script finds the mean squared velocity at each energy in bins of 0.005 meV, on up to eight randomly shifted k-meshes.", "BoltzTraP2 interpolated the bands from 337 k-points that symmetry leaves distinct, and misses further points near the edges by about 1 meV. The crystal's lattice planes lie up to 8.5 Å apart, so each k-point near a band edge was put on a line of 12 across the zone, at right angles to those planes. As a check, the sums were repeated with lines of half as many, and with a Fourier series that is smoother from one line to the next, each time with other random shifts. That changes the given tables of Seebeck coefficients and conductivities by 1% or less, with a coefficient's size taken as at least 86 μV/K and at most 500.", "The values without an axis are for grains of all orientations side by side. It can conduct under 5% as well along b as it does at best, so the coefficient there is of little use.", "The highest power factor is sought among the dopings of 10¹⁷ to 10²¹ per cm³ that give the coefficient the carriers' own sign, and leave the Fermi level within 0.5 eV of the gap. At 300, 600 and 900 K it is still rising at one of those limits.", "The remaining notes are on the crystal's structure and ground state.", "An estimate puts this formula's other structure higher. It rests on a stored DFT result in VASP's r²SCAN, shifted by a fit to the scale of our DFT code's r²SCAN. Only the shift depends on a structure that a learned potential relaxed."]}, "run_times": {"this_property": ["Our DFT code, r²SCAN+SOC single point with band energies, 3 runs (14 atoms, 48 k-points): from 13 s (bands at 25 k-points) to 31 s (bands at 69 k-points) on 16 vCPUs (AMD EPYC), summing to 64 s.", "Our DFT code, r²SCAN+SOC single point with band energies (14 atoms, 48 k-points, bands at 239 k-points): 2.8 min on 16 vCPUs (Intel Xeon).", "BoltzTraP2, band interpolation and Boltzmann transport, 3 runs (14 atoms, 32 bands): from 92 s to 2.2 min (both of those: 337 irreducible k-points) on 4 vCPUs (AMD EPYC), summing to 5.6 min.", "BoltzTraP2, band interpolation and search for valleys (14 atoms, 32 bands, 104 irreducible k-points): 3 s on 4 vCPUs (AMD EPYC).", "Together these used 84 vCPU-minutes."]}}